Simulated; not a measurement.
{"step": "hfac* + HCOOH* → Hhfac* + HCOO*", "abbreviations": {"Hhfac": "hexafluoroacetylacetone (enol), C5H2O2F6", "hfac": "hexafluoroacetylacetonate, C5HO2F6"}, "face": "Ir(100)", "about": "Part of a network of reactions for the thermal atomic layer deposition of Ir on itself. The slab was cut from the crystal at rev-vdW-DF2's lattice (a = 3.859 Å), and is 7.7 Å thick, with its lowest 60% of atoms held. In rev-vdW-DF2 its surface energy is 22% above that of the lowest face that was tried, (111). In rev-vdW-DF2's tests of this slab with Cl, CO and an adatom, a finer k-mesh than the energies' moved an energy of adsorption by up to 0.009 eV (0.5%), a wider cell (where the site was the same) by 0.02 eV (0.9%), and more held layers by 0.06 eV (3.3%), where the percentages are of those energies' mean size. This face is as it was cut. A real clean Ir(100) takes on a denser, nearly hexagonal top layer, which many adsorbates undo, and which wasn't calculated.", "method": "Plane-wave PAW DFT in our DFT code. rev-vdW-DF2 made the structures and vibrations, from starts that learned potentials proposed, and r²SCAN+rVV10, optB88-vdW and RPBE are single points on those structures. optB88-vdW is close kin to rev-vdW-DF2, so their agreement shows little, and RPBE has no dispersion, so it binds large fragments too weakly. A star marks what is adsorbed. Each fragment is alone in its cell on a clean face, where a film that grows is crowded and rough. Energies are electronic, with no zero-point energy unless they say so. The slab is Ir125, with its lowest 75 atoms held, in a cell of 1.86 nm² by 25 Å, with a dipole correction. Its k-mesh is 2×2 shifted for structures and 3×3 shifted for energies, which are extrapolated from a Gaussian smearing of 0.2 eV. Each energy had a search for lower electronic states. rev-vdW-DF2's also tested for a magnet, and the other methods have spin only where it found one. Wavenumbers are with the slab held still, so by the reduced mass the stretch of a bond to one of its atoms is too low, by up to about half where that atom is much the lighter. Reactants and products are each at their lowest found, and apart, from runs that aren't among those timed here. Atoms count as bonded within 1.22 times the sum of their covalent radii plus 0.1 Å, and hollows of different stacking aren't told apart.", "search": "The learned potential PET-MAD began 18 scans and 40 guesses with the bonds half made, and refined the lowest, which it also tried at 24 other places. Another learned potential climbed from 32 copies of the lowest tops. DFT tried 4 of the lowest paths, and a lower one may exist. Moves between sites and conformers are taken to be faster than the step. One calculator jumped between all these structures, which is the likely cause of any warning on its trajectory's energy.", "known_errors": ["Against 15 barriers of small molecules on Ru, Rh, Ir and NiAl, derived from measurements (three are those of functionals that match molecular beams, one of them RPBE), the mean absolute error was 0.41 eV (46% of the mean size) in rev-vdW-DF2, 0.50 (55%) in r²SCAN+rVV10, 0.35 (39%) in optB88-vdW and 0.16 (18%) in RPBE. On average rev-vdW-DF2 put the 7 from the gas 0.56 eV (77%) too low, the 5 splittings on the surface 0.29 eV (31%) too low and the 3 recombinations 0.28 eV (22%) too high. In rev-vdW-DF2, 29 differences between them of over 0.2 eV (0.87 on average) were 58% off, and 86% had the right sign. So rev-vdW-DF2 missed our pass mark (0.2 eV and 25%, with differences under 50% off and 85% right in sign). RPBE met it. Trends between faces are barely tested. No measured case had a halogen, a precursor or a large ligand, or was on Mo or a silicide.", "A random 162 steps were searched again on PET-MAD alone, about three times as hard and from another seed. In rev-vdW-DF2 its top was over 0.1 eV lower (about 14% of a typical barrier) in 24, and that much higher in 11. Only 10 of the lower ones were converged saddles that lead to the products, and those were at most 0.5 eV lower.", "As a test of the program alone, VASP made r²SCAN+rVV10 single points on the same structures for 1099 steps of smaller fragments without spin. Its barriers differed from our DFT code's by a mean 0.004 eV (0.6% of their mean size), and by at most 0.03."], "outcome": "The top is a saddle that was converged on DFT's forces, with a negative curvature along its mode. DFT relaxations from its two sides gave the structures before and after it. Those could stop at 0.05 eV/Å, so either may be a shelf and no true minimum.", "top_above_the_reactants_eV": {"rev-vdW-DF2": 0.16, "r²SCAN+rVV10": 0.14, "optB88-vdW": 0.13, "RPBE": 0.45, "range": "0.32 eV, 145% of their mean size (0.03 eV without RPBE)"}, "reaction_energy_eV": {"rev-vdW-DF2": -0.66, "r²SCAN+rVV10": -0.75, "optB88-vdW": -0.67, "RPBE": -0.44, "range": "0.31 eV, 49% of their mean size (0.09 eV without RPBE)", "signs": "agree"}, "rates": {"about": "By transition-state theory, at kT/h over the highest in free energy of the top and the two sides, with no tunnelling, diffusion or count of equivalent paths. Where two fragments meet, a constant is per site, and is to be multiplied by both coverages. The adsorbate's atoms vibrate harmonically on a rigid slab, with imaginary modes and those under 50 cm⁻¹ raised to that, which understates the entropy of what is loosely bound.", "°C": [200, 300, 400], "forward": {"rev-vdW-DF2_zero_point_change_to_the_top_eV": -0.1, "rev-vdW-DF2_prefactor_over_the_top_at_300_°C_per_s": "7.8e+11", "log10_rate_constant_per_s": {"rev-vdW-DF2": [11.3, 11.4, 11.5], "r²SCAN+rVV10": [11.4, 11.5, 11.6], "optB88-vdW": [11.6, 11.7, 11.7], "RPBE": [8.2, 8.9, 9.3], "range": [3.4, 2.8, 2.4], "range_without_RPBE": [0.3, 0.3, 0.2]}}, "backward": {"rev-vdW-DF2_zero_point_change_to_the_top_eV": -0.14, "rev-vdW-DF2_prefactor_over_the_top_at_300_°C_per_s": "1.2e+13", "log10_rate_constant_per_s": {"rev-vdW-DF2": [5.7, 7.0, 8.0], "r²SCAN+rVV10": [5.0, 6.4, 7.5], "optB88-vdW": [6.0, 7.3, 8.2], "RPBE": [5.0, 6.4, 7.5], "range": [1.0, 0.9, 0.7], "range_without_RPBE": [1.0, 0.9, 0.7]}}}, "in_rev-vdW-DF2": {"apart": {"hfac*": "O to 1 Ir (×2); C to 1 Ir (×2); C to 2 Ir", "HCOOH*": "O to 1 Ir", "HCOO*": "O to 1 Ir (×2)", "Hhfac*": "O to 1 Ir (×2); C to 1 Ir (×2); C to 2 Ir"}, "along_the_path": {"before": {"eV_against_the_top_on_the_structures_mesh": -0.11, "parting_O18–H19_Å": 1.01, "forming_O1–H19_Å": 1.68, "bonded": "O to 1 Ir (×3); C to 1 Ir (×2); C to 2 Ir"}, "top": {"eV_against_the_top_on_the_structures_mesh": 0.0, "parting_O18–H19_Å": 1.23, "forming_O1–H19_Å": 1.2, "bonded": "O to 1 Ir (×3); C to 1 Ir (×2); C to 2 Ir"}, "after": {"eV_against_the_top_on_the_structures_mesh": -0.85, "parting_O18–H19_Å": 3.2, "forming_O1–H19_Å": 1.04, "bonded": "O to 1 Ir (×4); C to 1 Ir (×3)"}}, "at_the_top": {"bonds_to_the_slab_Å": {"O1–Ir(s)": [2.08], "C2–Ir(s)": [2.12], "C3–Ir(s)": [2.39, 2.4], "C5–Ir(s)": [2.13], "O6–Ir(s)": [2.02], "O15–Ir(s)": [2.1]}, "own_bonds_Å": {"O1–C2": 1.4, "C2–C3": 1.47, "C3–C5": 1.48, "C5–O6": 1.36, "C5–C7": 1.54, "C7–F8": 1.35, "C7–F9": 1.36, "C7–F10": 1.35, "C2–C11": 1.53, "C11–F12": 1.35, "C11–F13": 1.35, "C11–F14": 1.36, "O15–C16": 1.26, "C16–O18": 1.27, "O1–H19": 1.2, "O18–H19": 1.23}, "bader_charge_e": -1.19, "bader_charges_e": {"O1": -1.04, "C2": 0.46, "C3": -0.12, "C5": 0.53, "O6": -0.97, "C7": 1.76, "F8": -0.64, "F9": -0.61, "F10": -0.64, "C11": 1.76, "F12": -0.64, "F13": -0.63, "F14": -0.61, "O15": -1.07, "C16": 1.59, "O18": -1.17}, "work_function_eV": {"clean": 5.81, "with_it": 5.64}, "d_band_centre_of_the_bonded_atoms_when_clean_eV": -2.03, "largest_move_of_a_slab_atom_Å": 0.15, "wavenumbers_cm-1": "856i 48 59 61 63 68 75 84 111 141 147 163 195 223 227 250 278 306 318 325 342 380 406 459 479 487 509 519 554 588 600 681 689 738 763 782 800 910 968 975 987 1029 1057 1077 1107 1115 1164 1168 1203 1208 1311 1328 1352 1418 1565 2958 3084", "structure_Å": "O1 0.00 0.00 2.02; C2 0.12 1.39 2.08; C3 1.43 2.05 2.04; H4 1.43 3.04 2.50; C5 2.74 1.37 2.05; O6 2.79 0.01 1.99; C7 3.69 1.89 3.13; F8 3.71 3.23 3.22; F9 3.29 1.41 4.34; F10 4.96 1.46 2.94; C11 -0.82 1.91 3.17; F12 -0.81 3.26 3.26; F13 -2.10 1.51 2.99; F14 -0.42 1.42 4.38; O15 2.89 -3.11 2.19; C16 2.09 -2.47 2.93; H17 2.46 -2.25 3.95; O18 0.91 -2.10 2.60; H19 0.57 -0.92 2.55; Ir(s) 0.00 -0.54 0.01; Ir(s) -0.01 2.23 0.13; Ir(s) 2.83 2.23 0.10; Ir(s) 2.81 -0.52 0.04; Ir(s) 2.78 -3.28 0.10"}}, "notes": ["Whatever has over nine atoms other than H is in a wider cell than the rest. Each energy is taken against its own cell's clean slab."], "run_times": ["a search for a fragment's poses with the learned potential PET-MAD (139 atoms): 1,289 s on 16 vCPUs (AMD EPYC).", "a search for a step's saddles with the learned potential PET-MAD (144 atoms): 6,286 s on 16 vCPUs (Intel Xeon).", "rev-vdW-DF2 search for a saddle and its ends in our DFT code, with the learned potential PET-MAD choosing the steps, 2 runs (144 atoms): 1,560 to 3,379 s each on 16 vCPUs (AMD EPYC, Intel Xeon).", "rev-vdW-DF2 relaxation of a slab in our DFT code (125 atoms): 186 s on 16 vCPUs (Intel Xeon).", "a run of our DFT code that needed more memory, 2 runs (125 to 144 atoms): 379 to 450 s each on 16 vCPUs (AMD EPYC, Intel Xeon).", "rev-vdW-DF2 single point on a slab in our DFT code, with a search for lower electronic states, 2 runs (125 to 144 atoms): 859 to 863 s each on 32 vCPUs (Intel Xeon).", "r²SCAN+rVV10 single point on a slab in our DFT code, with a search for lower electronic states, 2 runs (125 to 144 atoms): 405 to 549 s each on 16 vCPUs (AMD EPYC).", "optB88-vdW single point on a slab in our DFT code, with a search for lower electronic states, 2 runs (125 to 144 atoms): 155 to 254 s each on 16 vCPUs (AMD EPYC).", "RPBE single point on a slab in our DFT code, with a search for lower electronic states, 2 runs (125 to 144 atoms): 199 to 231 s each on 16 vCPUs (AMD EPYC, Intel Xeon).", "rev-vdW-DF2 single point on a slab in our DFT code, with a search for lower electronic states (125 atoms): 291 s on 16 vCPUs (Intel Xeon).", "searches for saddles and their ends with a learned potential, and not DFT (144 atoms): 23 s on one shared H100.", "rev-vdW-DF2 force constants of an adsorbate by finite differences in our DFT code, 4 runs (144 atoms): 1,251 to 3,408 s each on 16 vCPUs (AMD EPYC, Intel Xeon)."]}